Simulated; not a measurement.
{"what": "Modifying a surface, as before an etch: added S, on bare Rh(111)", "coverage": "4 S atoms in the cell, which is 5.4 per nm², or 1/3 for each (1×1) cell of the unreconstructed face", "series": "The coverage changes, through 1, 3, 4, 6, 9 and 12 in the cell.", "method": "Plane-wave PAW DFT in our DFT code, with a smooth cutoff centred on 570 eV, a shifted 4×4 mesh, a dipole correction, and Gaussian smearing of 0.2 eV, extrapolated to zero. Slabs and gases were relaxed in r²SCAN+rVV10. RPBE and rev-vdW-DF2 are single points on the r²SCAN+rVV10 structures and lattice, and of those only rev-vdW-DF2 has dispersion. The cell keeps the untreated lattice, so a modified layer can be strained. Energies have no zero-point, thermal or spin–orbit terms, and none is a barrier. Each slab's energy had a search for lower electronic states, spin-polarised ones included. Each gas is the lowest of a few shapes, in each functional's own lowest spin, which needn't be the measured ground state.", "starting_surface": "Rh₆₀, over 74.6 Å². The slab was cut from the bulk crystal, with 5 atomic layers. The lowest 2 are held at the bulk's places.", "search": "Basin hopping with short anneals, on the learned potentials PET-MAD-XS and PET-MAD-S (1.6), which have no spin, tried 9,484 structures, with the added atoms on the surface, in its bonds and beneath it. The lowest structures with other added elements were also tried here, first on a learned potential. The surface's own atoms could move, but none was added or lost. A structure didn't count if a molecule had come off, if two like added atoms had bonded, if one lay among the held atoms, or if it stood over 6 Å above the starting top. DFT calculated 16 of them and relaxed 5, with PET-MAD-S choosing the optimiser's steps. The lowest in this cell needn't be the real surface's form, nor one that it can reach.", "known_errors": "This kind's check against measurements passed for structures, and missed for energies and levels. In r²SCAN+rVV10, 25 bond lengths of adatoms on metals, Si and Ge were off by a mean 1.3% (0.03 Å), and the commonest site was right in all 30 layers, though for I on Ni(100) the lowest structure was a rebuilt one, and not the measured overlayer. It overbound H, O, Cl and I on metals by a mean 12% of the bond to the free atom (0.41 eV in 14 cases, against a mark of 8%), and by 28% in the four with a halogen. On those 14, rev-vdW-DF2 erred by 12% and RPBE by 5%. They take the lowest calculated coverage, which can be below the measured one. In r²SCAN+rVV10, eight changes of a work function, ionisation energy or electron affinity were off by a mean 38% (0.51 eV, against a mark of 25%), and 11 of 12 measured signs were right. The largest error was 87% (2.6 eV), for O on diamond, where the search found a rebuilt layer that the real surface needn't have. Against nine measured enthalpies of reactions among main-group gases, the bare electronic energies were off by a mean 2% (0.16 eV) in r²SCAN+rVV10, 8% in RPBE, 5% in rev-vdW-DF2 and 2% in HSE06. Against four of tungsten's fluorides, which also lack spin–orbit coupling, r²SCAN+rVV10 overbound by a mean 7% (0.9 eV). Removal energies haven't been checked against measurements, and aren't etch rates. They can jump by several eV between coverages, with how well the hole heals. Of about 1,600 whose remaining atoms another calculation also reached, a fifth were over 10% lower with the rest in its lowest known form. RPBE's removal energies can be far below the others'. In one test each on Si, TiN and HfO₂, relaxing the slabs in RPBE at its own volume raised them by 1, 5 and 19% (up to 0.65 eV), which closed under a fifth of that difference. A second search, twice as hard and from another seed, ended over 0.05 eV a cell above or below the first in 3 of 78 plain overlayers, and in 33 of 76 rebuilt layers. Those 33 differed by a median 3% of the mean reaction energy (0.04 eV), and four by over 10%. On the same structures and one k-point, VASP differed from our DFT code by a mean 0.7% in both 173 reaction energies (0.01 eV) and 100 removal energies (0.03 eV).", "doubts": ["Some of these results are doubtful; see the notes after them."], "lowest_structure_in_r²SCAN+rVV10": "The added atoms lie on the surface, and break none of its back bonds.", "reaction_energies_eV (negative is downhill)": [{"reaction": "1/2 S₂(g) → S(surface)", "mean_from_the_starting_surface": {"r²SCAN+rVV10": -3.24, "RPBE": -2.46, "rev-vdW-DF2": -3.05}, "methods_on_its_sign": "they agree", "mean_from_3_to_4_in_the_cell": {"r²SCAN+rVV10": -3.14, "RPBE": -2.28, "rev-vdW-DF2": -2.96}}, {"reaction": "S(g) → S(surface)", "mean_from_the_starting_surface": {"r²SCAN+rVV10": -5.67, "RPBE": -4.8, "rev-vdW-DF2": -5.51}, "methods_on_its_sign": "they agree"}, {"reaction": "H₂S(g) → S(surface) + H₂(g)", "mean_from_the_starting_surface": {"r²SCAN+rVV10": -2.43, "RPBE": -1.69, "rev-vdW-DF2": -2.28}, "methods_on_its_sign": "they agree"}], "taking_off_an_atom": {"about": "The energy to take one atom of the surface into the gas, alone or with ligands from within 5 Å. PET-MAD-S ranked up to 12 unlike atoms that have enough within that reach, mostly with only their own and the nearest others, and DFT relaxed what the easiest of those left behind. That had no further search, so each value is an upper bound on its reaction's energy in this cell. A lone atom was taken from a modified site. Bonds and moves are net changes, since a like atom can drop into the hole. Only these products were tried.", "from_this_surface": [{"leaves_as": "Rh(g)", "its_unpaired_electrons_in_r²SCAN+rVV10": 3, "energy_eV": {"r²SCAN+rVV10": 7.43, "RPBE": 6.32, "rev-vdW-DF2": 7.65}, "methods_on_the_sign": "they agree", "bonds_cut": {"Rh–Rh": 9, "Rh–S": 1}, "net_bonds_gained_by_the_rest": {"Rh–S": 1}, "atoms_tried": 1, "largest_move_of_the_rest_Å": 1.02, "doubts": ["Some of these results are doubtful; see the notes after them."], "notes_on_the_results": {"doubts": ["It's magnetic in r²SCAN+rVV10 (5.6 μB over all atoms) but hardly or not at all in RPBE, so that may be r²SCAN's known excess of magnetism."]}}], "from_the_starting_surface": [{"leaves_as": "Rh(g)", "its_unpaired_electrons_in_r²SCAN+rVV10": 3, "energy_eV": {"r²SCAN+rVV10": 7.18, "RPBE": 6.11, "rev-vdW-DF2": 7.41}, "methods_on_the_sign": "they agree", "bonds_cut": {"Rh–Rh": 9}, "atoms_tried": 1, "largest_move_of_the_rest_Å": 0.04, "doubts": ["Some of these results are doubtful; see the notes after them."], "notes_on_the_results": {"doubts": ["It's magnetic in r²SCAN+rVV10 (10.7 μB over all atoms) but hardly or not at all in RPBE, so that may be r²SCAN's known excess of magnetism.", "In r²SCAN+rVV10 the program warned of: unconfirmed state.", "In RPBE the program warned of: unconfirmed state.", "In rev-vdW-DF2 the program warned of: unconfirmed state."]}}]}, "the_modified_layer": {"about": "All in r²SCAN+rVV10, as means over each group. For the surface's own atoms, two numbers are the values before and after the modification. Bonds are judged by distance. A back bond joins two of the starting surface's atoms, other than H and terminal groups, and counts as broken once it's 25% longer or another atom has gone into it. ICOHP (more negative for a stronger covalent bond, and not a bond energy) and the bond order ICOBI come from our DFT code's own, still provisional projection, and compare only between bonds of the same elements. Bader's charges are left out where their basins are in doubt. Löwdin's depend on the projection, and show only trends.", "added_atoms": [{"atoms": "4 S, bonded to 3 Rh, in an fcc hollow", "height_over_those_Å": 1.63, "Bader_charge_e": -0.27, "Löwdin_charge_e": -0.1, "S–Rh": {"length_Å": 2.249, "ICOHP_eV": -3.34, "ICOBI": 0.57}}], "lowest_and_highest_added_atom_over_the_starting_top_Å": [1.68, 1.68], "mean_distance_to_the_nearest_like_added_atom_Å": {"S": 4.64}, "the_surface's_atoms": [{"atoms": "12 Rh, bonded to 1 S of the added atoms", "rise_Å": 0.05, "Bader_charge_e": [-0.05, 0.08], "change_of_Löwdin_charge_e": 0.1, "size_of_the_Hirshfeld_moment_μB": [0.26, 0.01], "back_bonds_an_atom": {"before": 9.0, "kept": 9.0}, "kept_back_bonds": {"to": "Rh", "length_Å": [2.668, 2.683], "ICOHP_eV": [-1.27, -1.15], "ICOBI": [0.255, 0.223]}}], "broken_back_bonds_in_the_cell": 0, "the_cell's_net_and_summed_absolute_moments_μB": {"before": [8.81, 10.3], "after": [2.59, 4.6], "note": "3.6 of that last sum lies on the held atoms at the slab's back, and not in the modified layer."}}, "levels_eV": {"work_function_before_and_after": {"r²SCAN+rVV10": [5.24, 5.32], "RPBE": [4.99, 5.05], "rev-vdW-DF2": [5.44, 5.33]}, "its_change": {"r²SCAN+rVV10": 0.08, "RPBE": 0.06, "rev-vdW-DF2": -0.11}}, "other_structures": {"others_that_r²SCAN+rVV10_relaxed_to_within_0.01_to_0.2_eV_a_cell": 1, "some_with_other_sites_or_bonds (which needn't be the next lowest)": [{"r²SCAN+rVV10_energy_above_this_one_eV_a_cell": 0.27, "added_atoms": "4 S bonded to 3 Rh, in an hcp hollow. Broken bonds of the surface's own: 0."}, {"r²SCAN+rVV10_energy_above_this_one_eV_a_cell": 0.97, "added_atoms": "4 S bonded to 3 Rh. Broken bonds of the surface's own: 34. New ones: 34."}]}, "structure": {"about": "Relaxed in r²SCAN+rVV10, in Cartesian Å, and without its 36 deepest atoms.", "cell": [[9.279, 0.0, 0.0], [-4.639, 8.036, 0.0], [0.0, 0.0, 28.0]], "added": ["S 0.00 2.68 12.38", "S -2.32 6.70 12.38", "S 4.64 2.68 12.38", "S 2.32 6.70 12.38"], "others": ["Rh -3.09 5.36 10.74", "Rh -0.77 1.34 10.74", "Rh 3.87 1.34 10.74", "Rh 1.55 5.36 10.74", "Rh -3.09 8.04 10.74", "Rh -0.77 4.02 10.74", "Rh 3.87 4.02 10.74", "Rh 1.55 8.04 10.74", "Rh -0.77 6.70 10.74", "Rh 1.55 2.68 10.74", "Rh 6.18 2.68 10.74", "Rh 3.86 6.70 10.74", "Rh -3.86 6.70 8.54", "Rh 0.77 1.34 8.54", "Rh -1.54 2.68 8.54", "Rh -1.55 5.36 8.54", "Rh 3.10 2.68 8.54", "Rh 3.09 5.36 8.54", "Rh 0.78 6.70 8.54", "Rh 5.41 1.34 8.54", "Rh -1.55 8.03 8.54", "Rh 0.77 4.01 8.54", "Rh 3.09 8.03 8.54", "Rh 5.41 4.01 8.54"]}, "notes_on_the_results": {"doubts": ["It's magnetic in r²SCAN+rVV10 (4.6 μB over all atoms) but hardly or not at all in RPBE, so that may be r²SCAN's known excess of magnetism.", "Of the starting surface: It's magnetic in r²SCAN+rVV10 (10.3 μB over all atoms) but hardly or not at all in RPBE, so that may be r²SCAN's known excess of magnetism."]}, "run_times": ["r²SCAN+rVV10 relaxation of the starting surface in our DFT code, with other functionals' single points (60 atoms): 2,460 s on 16 vCPUs (AMD EPYC).", "r²SCAN+rVV10 relaxations of a gas in our DFT code, with other functionals' single points, 5 runs (1 to 3 atoms): 29 to 671 s each on 8 vCPUs (AMD EPYC).", "relaxations with the treatment undone, on the learned potential PET-MAD-S (1.6): 22 s on 32 vCPUs (Intel Xeon).", "r²SCAN+rVV10 relaxations of the surfaces that products leave behind, in our DFT code, with other functionals' single points, 2 runs (59 to 63 atoms): 1,596 to 2,459 s each on 32 vCPUs (AMD EPYC).", "basin hopping on the learned potentials PET-MAD-XS and PET-MAD-S (1.6), 2 runs (64 atoms): 655 to 765 s each on 16 vCPUs (AMD EPYC, Intel Xeon).", "r²SCAN+rVV10 relaxations of a coverage's candidates in our DFT code, with other functionals' single points (64 atoms): 7,167 s on 32 vCPUs (AMD EPYC).", "relaxations with a learned potential, and not DFT (64 atoms): 1 s on one shared H100."]}